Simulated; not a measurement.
{"step": "CCHCO* → CHC* + CO*", "face": "Rh(111)", "about": "Part of a network of reactions for the thermal atomic layer deposition of Rh on itself. The slab was cut from the crystal at rev-vdW-DF2's lattice (a = 3.811 Å), and is 6.6 Å thick, with its lowest 50% of atoms held. In rev-vdW-DF2's tests of this slab with Cl, CO and an adatom, a finer k-mesh than the energies' moved an energy of adsorption by up to 0.01 eV (0.6%), a wider cell (where the site was the same) by 0.04 eV (2.1%), and more held layers by 0.06 eV (3.0%), where the percentages are of those energies' mean size. The clean slab has no moment in rev-vdW-DF2, but r²SCAN+rVV10 has a magnetic state that is 3 meV an atom lower, which isn't used.", "method": "Plane-wave PAW DFT in our DFT code. rev-vdW-DF2 made the structures and vibrations, from starts that learned potentials proposed, and r²SCAN+rVV10, optB88-vdW and RPBE are single points on those structures. optB88-vdW is close kin to rev-vdW-DF2, so their agreement shows little, and RPBE has no dispersion, so it binds large fragments too weakly. A star marks what is adsorbed. Each fragment is alone in its cell on a clean face, where a film that grows is crowded and rough. Energies are electronic, with no zero-point energy unless they say so. The slab is Rh64, with its lowest 32 atoms held, in a cell of 1.01 nm² by 22.5 Å, with a dipole correction. Its k-mesh is 2×2 shifted for structures and 3×3 shifted for energies, which are extrapolated from a Gaussian smearing of 0.2 eV. Each energy had a search for lower electronic states. rev-vdW-DF2's also tested for a magnet, and the other methods have spin only where it found one. Wavenumbers are with the slab held still, so by the reduced mass the stretch of a bond to one of its atoms is too low, by up to about half where that atom is much the lighter. Reactants and products are each at their lowest found, and apart, from runs that aren't among those timed here. Atoms count as bonded within 1.22 times the sum of their covalent radii plus 0.1 Å, and hollows of different stacking aren't told apart.", "search": "The learned potential PET-MAD began 18 scans and 40 guesses with the bonds half made, and refined the lowest, which it also tried at 24 other places. Another learned potential climbed from 32 copies of the lowest tops. DFT tried 3 of the lowest paths, and a lower one may exist. Moves between sites and conformers are taken to be faster than the step. One calculator jumped between all these structures, which is the likely cause of any warning on its trajectory's energy.", "known_errors": ["Against 15 barriers of small molecules on Ru, Rh, Ir and NiAl, derived from measurements (three are those of functionals that match molecular beams, one of them RPBE), the mean absolute error was 0.41 eV (46% of the mean size) in rev-vdW-DF2, 0.50 (55%) in r²SCAN+rVV10, 0.35 (39%) in optB88-vdW and 0.16 (18%) in RPBE. On average rev-vdW-DF2 put the 7 from the gas 0.56 eV (77%) too low, the 5 splittings on the surface 0.29 eV (31%) too low and the 3 recombinations 0.28 eV (22%) too high. In rev-vdW-DF2, 29 differences between them of over 0.2 eV (0.87 on average) were 58% off, and 86% had the right sign. So rev-vdW-DF2 missed our pass mark (0.2 eV and 25%, with differences under 50% off and 85% right in sign). RPBE met it. Trends between faces are barely tested. No measured case had a halogen, a precursor or a large ligand, or was on Mo or a silicide.", "A random 162 steps were searched again on PET-MAD alone, about three times as hard and from another seed. In rev-vdW-DF2 its top was over 0.1 eV lower (about 14% of a typical barrier) in 24, and that much higher in 11. Only 10 of the lower ones were converged saddles that lead to the products, and those were at most 0.5 eV lower.", "As a test of the program alone, VASP made r²SCAN+rVV10 single points on the same structures for 1099 steps of smaller fragments without spin. Its barriers differed from our DFT code's by a mean 0.004 eV (0.6% of their mean size), and by at most 0.03."], "outcome": "The top is a saddle that was converged on DFT's forces, with a negative curvature along its mode. DFT relaxations from its two sides gave the structures before and after it. Those could stop at 0.05 eV/Å, so either may be a shelf and no true minimum.", "top_above_the_reactants_eV": {"rev-vdW-DF2": 0.63, "r²SCAN+rVV10": 0.71, "optB88-vdW": 0.55, "RPBE": 0.41, "range": "0.30 eV, 52% of their mean size (0.16 eV without RPBE)"}, "reaction_energy_eV": {"rev-vdW-DF2": -0.61, "r²SCAN+rVV10": -0.65, "optB88-vdW": -0.57, "RPBE": -0.71, "range": "0.14 eV, 22% of their mean size (0.08 eV without RPBE)", "signs": "agree"}, "rates": {"about": "By transition-state theory, at kT/h over the highest in free energy of the top and the two sides, with no tunnelling, diffusion or count of equivalent paths. Where two fragments meet, a constant is per site, and is to be multiplied by both coverages. The adsorbate's atoms vibrate harmonically on a rigid slab, with imaginary modes and those under 50 cm⁻¹ raised to that, which understates the entropy of what is loosely bound.", "°C": [200, 300, 400], "forward": {"rev-vdW-DF2_zero_point_change_to_the_top_eV": -0.08, "rev-vdW-DF2_prefactor_over_the_top_at_300_°C_per_s": "8.7e+13", "log10_rate_constant_per_s": {"rev-vdW-DF2": [8.0, 9.1, 9.9], "r²SCAN+rVV10": [7.1, 8.4, 9.3], "optB88-vdW": [8.8, 9.8, 10.5], "RPBE": [10.3, 11.0, 11.6], "range": [3.2, 2.6, 2.3], "range_without_RPBE": [1.7, 1.4, 1.2]}}, "backward": {"rev-vdW-DF2_zero_point_change_to_the_top_eV": 0.01, "rev-vdW-DF2_prefactor_over_the_top_at_300_°C_per_s": "1.1e+13", "log10_rate_constant_per_s": {"rev-vdW-DF2": [-0.3, 2.1, 3.7], "r²SCAN+rVV10": [-1.5, 1.0, 2.8], "optB88-vdW": [1.0, 3.1, 4.6], "RPBE": [1.0, 3.1, 4.6], "range": [2.5, 2.1, 1.8], "range_without_RPBE": [2.5, 2.1, 1.8]}}}, "in_rev-vdW-DF2": {"apart": {"CCHCO*": "C to 3 Rh (×2); C to 1 Rh; O to 1 Rh", "CHC*": "C to 3 Rh (×2)", "CO*": "C to 3 Rh"}, "along_the_path": {"before": {"eV_against_the_top_on_the_structures_mesh": -0.64, "parting_C2–C4_Å": 1.49, "bonded": "C to 3 Rh; C to 1 Rh (×2)"}, "top": {"eV_against_the_top_on_the_structures_mesh": 0.0, "parting_C2–C4_Å": 2.02, "bonded": "C to 3 Rh; C to 1 Rh (×2)"}, "after": {"eV_against_the_top_on_the_structures_mesh": -1.12, "parting_C2–C4_Å": 4.25, "bonded": "C to 3 Rh (×2); C to 1 Rh"}}, "at_the_top": {"bonds_to_the_slab_Å": {"C1–Rh(s)": [1.97, 2.0, 2.09], "C2–Rh(s)": [2.1], "C4–Rh(s)": [1.91]}, "own_bonds_Å": {"C1–C2": 1.36, "C2–H3": 1.09, "C4–O5": 1.17}, "bader_charge_e": -0.49, "bader_charges_e": {"C1": -0.31, "C2": -0.17, "H3": 0.13, "C4": 0.94, "O5": -1.09}, "work_function_eV": {"clean": 5.43, "with_it": 5.45}, "d_band_centre_of_the_bonded_atoms_when_clean_eV": -1.77, "largest_move_of_a_slab_atom_Å": 0.21, "wavenumbers_cm-1": "533i 43 123 273 287 362 402 437 464 487 700 875 1305 1853 3096", "structure_Å": "C1 0.00 0.00 1.27; C2 -0.79 -0.83 2.01; H3 -1.33 -0.75 2.96; C4 -0.12 -2.74 2.08; O5 0.05 -3.07 3.19; Rh(s) -0.10 1.63 0.12; Rh(s) 1.33 -0.76 0.04; Rh(s) -1.52 -0.75 0.05; Rh(s) -0.10 -3.08 0.21"}}, "run_times": ["a search for a fragment's poses with the learned potential PET-MAD (69 atoms): 192 s on 16 vCPUs (AMD EPYC).", "a search for a step's saddles with the learned potential PET-MAD (69 atoms): 442 s on 16 vCPUs (AMD EPYC).", "rev-vdW-DF2 search for a saddle and its ends in our DFT code, with the learned potential PET-MAD choosing the steps, 2 runs (69 atoms): 303 to 678 s each on 16 vCPUs (AMD EPYC).", "rev-vdW-DF2 relaxation of a slab in our DFT code (64 atoms): 27 s on 16 vCPUs (AMD EPYC).", "rev-vdW-DF2 single point on a slab in our DFT code, with a search for lower electronic states, 3 runs (64 to 69 atoms): 21 to 356 s each on 16 vCPUs (AMD EPYC).", "r²SCAN+rVV10 single point on a slab in our DFT code, with a search for lower electronic states, 2 runs (64 to 69 atoms): 103 to 131 s each on 16 vCPUs (AMD EPYC).", "optB88-vdW single point on a slab in our DFT code, with a search for lower electronic states, 2 runs (64 to 69 atoms): 43 to 80 s each on 16 vCPUs (AMD EPYC).", "RPBE single point on a slab in our DFT code, with a search for lower electronic states, 2 runs (64 to 69 atoms): 26 to 43 s each on 16 vCPUs (AMD EPYC).", "searches for saddles and their ends with a learned potential, and not DFT (69 atoms): 16 s on one shared H100.", "rev-vdW-DF2 force constants of an adsorbate by finite differences in our DFT code (69 atoms): 354 s on 16 vCPUs (AMD EPYC)."]}